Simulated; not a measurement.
{"formula": "CaAl2", "space_group": "Fd-3m", "property": "the elastic constants, and the bulk, shear and Young's moduli", "method": {"name": "small strains, starting from the crystal as relaxed in MS2", "program": "VASP 6.6.1", "run_in": "MS2", "as_run": ["VASP strained the relaxed crystal, in MS2."], "in_general": "The cell is strained slightly along each independent direction, its atoms are relaxed, and the elastic constants are read from the stresses, in the ground state's own method and magnetic order. The moduli are Hill's means for a dense polycrystal at 0 K. They say how a perfect crystal gives at first, and nothing of when it yields or breaks. Our DFT code, VASP or ABINIT gives the forces and stresses, and our own scripts fit the constants to them. Outside our DFT code they also relax the atoms, and they correct VASP's stress for its cutoff."}, "notes": ["VASP strained the relaxed crystal, in MS2."], "values": {"bulk_modulus_in_GPa": 61, "shear_modulus_in_GPa": 43, "Young's_modulus_in_GPa": 104}, "structure": {"origin_choice": 2, "cell": {"a": 7.969}, "sites": [["Ca", "8a", 0.125, 0.125, 0.125], ["Al", "16d", 0.5, 0.5, 0.5]], "relaxed_in": "MS2", "starting_structure": "a measured one from the Crystallography Open Database"}, "notes_on_the_results": {"notes": ["Elastic constants in GPa (atoms relaxed under strains of about 2%): C₁₁ = 123, C₁₂ = 29.3, C₄₄ = 40.7.", "A polycrystal, by Hill's mean: bulk modulus 60.5 GPa, shear modulus 43.0 GPa, Young's modulus 104 GPa, Poisson's ratio 0.21."]}, "run_times": {"this_calculation": ["The learned potential PET-OMat, finite-difference Hessian to precondition DFT's relaxation, 2 runs (6 atoms): 10 to 16 s each on 4 vCPUs.", "VASP, MS2 relaxation in a fixed cell for the elastic constants, 2 runs (6 atoms, 12×12×12 k-mesh, 2 steps): 8.9 to 9.8 min each on 16 vCPUs (AMD EPYC).", "Together these used 5.0 vCPU-hours."]}}